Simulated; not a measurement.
{"formula": "CaVO3", "space_group": "Pnma", "property": "a calculation that gave no result", "of": {"calculation": "a core-hole calculation", "settings": {"element": "V", "functional": "hse06"}}, "method": {"name": "a core-hole calculation in HSE06, for the crystal as relaxed in r²SCAN+U (U = 1 eV on V)", "program": "dft"}, "notes": ["The remaining notes are on the crystal's structure and ground state.", "r²SCAN+U can choose the wrong magnetic order, or give one to a crystal that really has none.", "A U can give moments to a compound with one d electron that really has none, as it does the metal SrVO₃, and VO₂, whose ions really pair."], "structure": {"cell": {"a": 5.302, "b": 7.669, "c": 5.296}, "sites": [["Ca", "4c", 0.036, 0.25, 0.4961], ["V", "4a", 0, 0, 0], ["O", "4c", 0.4851, 0.25, 0.5677], ["O", "8d", 0.2183, 0.5343, 0.7011]], "relaxed_in": "r²SCAN+U (U = 1 eV on V)", "starting_structure": "a calculated one from the Materials Project"}, "ground_state": {"method": "r²SCAN+U", "program": "dft", "energy_above_hull_meV_per_atom": 0, "magnetic_order": "antiferromagnetic"}, "notes_on_the_results": {"notes": ["The DFT code gave no binding energy, since with the hole the supercell's moments or occupations changed by more than it allows for a hole."]}, "run_times": {"this_calculation": ["HSE06 single point (20 atoms, 32 k-points, spin-polarised): 5.0 min on 16 vCPUs (AMD EPYC).", "PBEsol+U DFPT permittivity and Born charges with their ground state (20 atoms, 150 k-points, 600-point k-mesh for the field's response in a reduced basis, spin-polarised): 4.2 min on 32 vCPUs (AMD EPYC).", "pydefect, image-charge correction: 2 s on 4 vCPUs (AMD EPYC).", "HSE06 ΔSCF core-level binding energy from a ground state and a core-hole run, with its final state rejected (80 atoms, 2×2×2 k-mesh, spin-polarised): 3.3 h on 32 vCPUs (Intel Xeon).", "Together these used 109 vCPU-hours."]}}